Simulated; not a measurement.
{"formula": "La2Pt4AsP3", "space_group": "P-4m2", "property": "plasma frequency and Fermi velocity", "method": {"name": "r²SCAN", "program": "The DFT code and BoltzTraP2 26.3.1", "known_error": "In our tests on 28 metals, its plasma frequencies missed the measured ones by 13% in the median and were mostly too high, most of all in the magnets Fe and FeSn, at 1.7 and 2.6 times the measured."}, "notes": ["BoltzTraP2 interpolated the bands from 288 irreducible k-points. The sums over the Fermi surface are at 300 K, without spin–orbit coupling. The plasma frequency is Drude's, unscreened. All electrons are taken to have one mean free path λ, which isn't calculated. Correlations that make electrons heavier are left out."], "values": {"plasma_frequency_eV": 3.89, "rms_fermi_velocity_1e5_m_per_s": 6.6, "resistivity_times_mean_free_path_1e-16_ohm_m2": 22.2, "lowest_plasma_frequency_eV": 2.44, "highest_plasma_frequency_eV": 4.44, "resistivity_times_mean_free_path_along_best_axis_1e-16_ohm_m2": 17.0, "resistivity_times_mean_free_path_along_worst_axis_1e-16_ohm_m2": 56.9}, "structure": {"cell": {"a": 4.403, "c": 9.527}, "sites": [["La", "2g", 0, 0.5, 0.2493], ["Pt", "1a", 0, 0, 0], ["Pt", "1b", 0.5, 0.5, 0], ["Pt", "2g", 0, 0.5, 0.6202], ["As", "1c", 0.5, 0.5, 0.5], ["P", "1d", 0, 0, 0.5], ["P", "2g", 0, 0.5, 0.8721]], "relaxed_in": "r²SCAN", "starting_structure": "a calculated one from the Alexandria database"}, "ground_state": {"method": "r²SCAN", "program": "dft", "energy_above_hull_meV_per_atom": 112, "magnetic_order": "none"}, "notes_on_the_results": {"notes": ["The plasma frequency is 4.44 eV in the ab plane and 2.44 along c, with a root mean square of 3.89. On their own k-mesh, these sums have 0.24 states per eV and atom at the Fermi level.", "The resistivity times λ is 17.0 × 10⁻¹⁶ Ω m² in the ab plane and 56.9 along c, with a harmonic mean of 22.2."]}, "run_times": {"this_property": ["r²SCAN single point with band energies (10 atoms, 256 k-points, bands at 50 k-points): 16 s on 4 vCPUs (AMD EPYC).", "r²SCAN single point with band energies, 4 runs (10 atoms, 256 k-points): from 9 s (bands at 288 k-points) to 33 s (bands at 320 k-points) on 16 vCPUs, summing to 76 s.", "BoltzTraP2, band interpolation and Boltzmann transport, 3 runs (10 atoms, 6 bands): from 4 s (50 irreducible k-points) to 5 s (288 irreducible k-points) on 4 vCPUs (Intel Xeon), summing to 14 s.", "Together these used 22 vCPU-minutes."]}}